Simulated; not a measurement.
{"formula": "PtS2", "space_group": "P-3m1", "property": "point defect", "of": {"defect": "O on S's site"}, "method": {"name": "HSE06 supercell at one k-point, with the atoms held where r²SCAN+rVV10 left them after a search in PBEsol, and corrected for its size", "program": "VASP 6.6.1, with our DFT code for the band gap and the permittivities, and pydefect 0.10.1 for the correction"}, "notes": ["Charges from +2 to −2 were calculated, in a supercell of 54 atoms whose images lie 10.7 Å apart. There, at one mean-value k-point, away from Γ, VASP relaxed 16 defect structures with PBEsol, and then, with r²SCAN+rVV10, the best at each charge that the defect held. A relaxation stops, often at its first step in the second functional, once it is predicted to gain under 4 meV more in the first or 8 meV in the second, and that gain is counted. One that runs out of steps may have up to 50 meV left. The size correction (after Kumagai and Oba) uses a static permittivity of 9.8 to 19.3 by axis.", "An electron that might trap itself beside it wasn't sought. Only the nearest neighbours are listed, so longer bonds may be left out."], "caution": "The crystal's structure or ground state is in some doubt; see the notes after the results.", "structure": {"cell": {"a": 3.552, "c": 5.128}, "sites": [["Pt", "1a", 0, 0, 0], ["S", "2d", "1/3", "2/3", 0.2391]], "relaxed_in": "r²SCAN+rVV10", "starting_structure": "a calculated one from the Open Quantum Materials Database"}, "values": {"host_band_gap_eV": 1.22, "stable_charges": [0], "transition_levels": []}, "ground_state": {"method": "r²SCAN+rVV10", "program": "our DFT code", "energy_above_hull_meV_per_atom": 0, "magnetic_order": "none"}, "notes_on_the_results": {"notes": ["VASP then ran HSE06 on two of the defect's structures and on the perfect cell, with the atoms held. Those are the states that were stable in r²SCAN or might become so, and the hybrid hasn't tested any other charge. The valence-band top is the perfect cell's highest level, moved by r²SCAN's step from its k-point to the true top, and the gap of 1.2 eV is HSE06's by our DFT code. These values leave out spin–orbit coupling, which widens the ground state's gap by 0.05 eV.", "The defect is neutral at every Fermi level, with no level found in the gap. No positive state was found to be stable in the gap. No negative state was found to be stable in the gap (though the crossing (0/−1) lies only 0.20 eV inside the conduction band).", "Counting from the valence-band top, the study from r²SCAN+rVV10's energies, in the same gap, has no level in the gap.", "At a charge of 0, it has 3 Pt at 2.17 Å, where S had 3 Pt at 2.39 Å, and lies 0.4 Å off the site.", "The remaining notes are on the crystal's structure and ground state.", "The crystal's relaxation began in space group C2/m with 3 atoms in the primitive cell, and ended within 0.03 Å of the higher symmetry of space group P-3m1.", "At its size, the gap in r²SCAN+rVV10 is typically 20 to 40% too narrow, by our tests, and can be under half the real one."], "on_the_method": {"known_error": "This sort of defect wasn't checked systematically, but donors' levels deeper than 0.1 eV were 0.3 eV from measured ones on average, and anion vacancies' 0.5 eV."}}, "run_times": {"this_property": ["Our DFT code, r²SCAN single point, 2 runs (3 atoms): 4 s (240 k-points) and 8 s (864 k-points) on 4 vCPUs.", "Our DFT code, r²SCAN single point with band energies, 3 runs (3 atoms, 450 k-points): from 4 s (bands at 47 k-points) to 7 s (bands at 232 k-points) on 4 vCPUs, summing to 15 s.", "Our DFT code, HSE06 single point with band energies (3 atoms, 288 k-points, bands at 3 k-points): 12 s on 16 vCPUs (AMD EPYC).", "Our DFT code, HSE06 single point (3 atoms, 288 k-points): 9 s on 16 vCPUs (Intel Xeon).", "Our DFT code, r²SCAN single point with band energies (3 atoms, 384 k-points, bands at 4 k-points): 4 s on 4 vCPUs (Intel Xeon).", "Our DFT code, r²SCAN DFPT Γ-point phonons, permittivity and Born charges with their ground state (3 atoms, 450 k-points, 1,323-point k-mesh for the density and further k-points of its own for the field's response): 48 s on 4 vCPUs (Intel Xeon).", "pydefect, finite-size charge corrections, 16 runs: 2 to 3 s each on 4 vCPUs, summing to 36 s.", "Its runs, timed or not, include those on the perfect crystal, and the semilocal search for the defect's structures."]}}